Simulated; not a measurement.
{"formula": "SbSBr", "space_group": "Pnma", "property": "the gap and the moments in a hybrid functional", "method": {"name": "a hybrid functional, starting from the crystal as relaxed in r²SCAN+rVV10", "program": "dft", "settings": {"hybrid": "PBE0"}, "run_in": "PBE0", "as_run": ["The DFT code calculated the crystal as relaxed in r²SCAN+rVV10, with no atom moved, in PBE0, which has 25% exact exchange at every range, with the rest of exchange and correlation from PBE."], "in_general": "Bands and any moments are made self-consistent in the hybrid from the ground state's magnetic order, with atoms held and without spin–orbit coupling. The less a crystal screens, the more exact exchange it needs. In our tests against 125 nonmagnetic solids' measured gaps, HSE06 was mostly nearer where PBE0 gave under 5 eV, which averaged 0.5 too wide. PBE0 was nearer above. Beyond 6.5 eV both fell short. The DFT code gives the levels and the moments, and our own scripts find the band edges among them."}, "notes": ["The DFT code calculated the crystal as relaxed in r²SCAN+rVV10, with no atom moved, in PBE0, which has 25% exact exchange at every range, with the rest of exchange and correlation from PBE."], "values": {"band_gap_by_PBE0_in_eV": 3.04}, "structure": {"cell": {"a": 8.332, "b": 3.948, "c": 9.774}, "sites": [["Sb", "4c", 0.1199, 0.25, 0.1331], ["S", "4c", 0.339, 0.25, 0.4531], ["Br", "4c", 0.0129, 0.25, 0.6762]], "relaxed_in": "r²SCAN+rVV10", "starting_structure": "a measured one from the Crystallography Open Database"}, "notes_on_the_results": {"notes": ["Band gap (PBE0): 3.04 eV, indirect, from a point near k = (0, 0.22, 0) to a point near k = (0.25, 0, 0.33). The least direct gap is 3.23 eV, at a point near k = (0.21, 0, 0.37). r²SCAN+rVV10's own gap is 1.96 eV, and its least direct gap is 2.11 eV. Here k is in the reciprocal axes of the conventional cell."]}, "run_times": {"this_calculation": ["PBE0 single point with band energies (12 atoms, 32 k-points, bands at 4 k-points): 23 s on 16 vCPUs (AMD EPYC)."]}}